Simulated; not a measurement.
{"formula": "Ba2BiInSe5", "space_group": "Cmc2_1", "property": "point defect", "of": {"defect": "Bi on In's site"}, "method": {"name": "DD-RSH-CAM supercell at one k-point, with the atoms held where r²SCAN+rVV10 left them after a search in PBEsol, and corrected for its size", "program": "VASP 6.6.1, with our DFT code for the band gap and the permittivities, and pydefect 0.10.1 for the correction", "known_error": "This sort of defect wasn't checked systematically, but donors' levels deeper than 0.1 eV were 0.4 eV from measured ones on average, and anion vacancies' 0.2 eV."}, "notes": ["Charges from +2 to 0 were calculated, in a supercell of 54 atoms whose images lie 11.5 Å apart. There, at one mean-value k-point, away from Γ, VASP relaxed eleven defect structures with PBEsol, and then, with r²SCAN+rVV10, the best at each charge that the defect held. A relaxation stops, often at its first step in the second functional, once it is predicted to gain under 4 meV more in the first or 8 meV in the second, and that gain is counted. One that runs out of steps may have up to 50 meV left. The size correction (after Kumagai and Oba) uses a static permittivity of 16 to 37 by axis."], "caution": "Some of these results are doubtful; see the notes after them.", "values": {"stable_charges": null, "transition_levels": null}, "structure": {"cell": {"a": 4.325, "b": 19.093, "c": 13.23}, "sites": [["Ba", "4a", 0, 0.1134, 0], ["Ba", "4a", 0, 0.129, 0.3735], ["Bi", "4a", 0, 0.2163, 0.6632], ["In", "4a", 0, 0.442, 0.2438], ["Se", "4a", 0, 0.045, 0.6322], ["Se", "4a", 0, 0.2847, 0.0177], ["Se", "4a", 0, 0.3125, 0.32], ["Se", "4a", 0, 0.3585, 0.6843], ["Se", "4a", 0, 0.4957, 0.914]], "relaxed_in": "r²SCAN+rVV10", "starting_structure": "a measured one from the Crystallography Open Database"}, "ground_state": {"method": "r²SCAN+rVV10", "program": "our DFT code", "energy_above_hull_meV_per_atom": 0, "magnetic_order": "none"}, "notes_on_the_results": {"notes": ["VASP then ran DD-RSH-CAM on three of the defect's structures and on the perfect cell, with the atoms held. Those are the states that were stable in r²SCAN or might become so, and the hybrid hasn't tested any other charge. The valence-band top is the perfect cell's highest level, moved by r²SCAN's step from its k-point to the true top, and the gap of 2.0 eV is DD-RSH-CAM's by our DFT code. These values leave out spin–orbit coupling, which narrows the ground state's gap by 0.10 eV. DD-RSH-CAM's share of exact exchange falls from 100% at short range to 14% at long range, which is the inverse of the crystal's electronic permittivity, and is half way between at 0.4 Å.", "Its levels in DD-RSH-CAM aren't settled, since at a charge of +2 a carrier has a wide orbital, which in so small a cell gains up to 0.2 eV too much by exchange with itself.", "Counting from the valence-band top, the study from r²SCAN+rVV10's energies, in HSE06's gap of 1.8 eV, has no level in the gap.", "These further numbers aren't settled. By DD-RSH-CAM's own states, at +2, +1 and 0, (+2/+1) lies 0.13 eV above the valence-band top, and (+1/0) lies 0.47 eV above the valence-band top. The energy of so spread a hole depends on the cell. At its one k-point, the perfect crystal's highest filled level lies 0.18 eV below the valence-band top, and the hole gains up to 0.21 eV by exchange with itself.", "The remaining notes are on the crystal's structure and ground state.", "Spin–orbit coupling narrows the gap in r²SCAN+rVV10 little, if at all. In our tests on such compounds of Pb, Bi or Po, that gap was typically 20 to 30% narrower than HSE06's, which may itself be too wide."]}, "run_times": {"this_property": ["Our DFT code, r²SCAN DFPT permittivity and Born charges with their ground state (18 atoms, 40 k-points, further k-points of its own for the field's response): 96 s on 16 vCPUs (AMD EPYC).", "Our DFT code, RPA@r²SCAN dielectric matrix at one q-point with its ground state (18 atoms, 3 k-points, 2,279 empty bands, 100 eV screening cutoff): 3.8 min on 16 vCPUs (AMD EPYC).", "Our DFT code, DD-RSH-CAM single point (18 atoms, 24 k-points): 1.9 min on 32 vCPUs (AMD EPYC).", "Our DFT code, DD-RSH-CAM's screened stand-in single point with band energies (18 atoms, 24 k-points, bands at 1 k-point): 3.4 min on 32 vCPUs (AMD EPYC).", "Our DFT code, r²SCAN single point, 2 runs (18 atoms): 53 s (20 k-points) and 2.5 min (80 k-points) on 4 vCPUs (Intel Xeon).", "Our DFT code, r²SCAN single point with band energies (18 atoms, 20 k-points, bands at 48 k-points): 37 s on 16 vCPUs (AMD EPYC).", "Our DFT code, r²SCAN single point with band energies, 3 runs (18 atoms): from 70 s (20 k-points, bands at 6 k-points) to 82 s (60 k-points, bands at 4 k-points) on 4 vCPUs (Intel Xeon), summing to 3.9 min.", "Our DFT code, HSE06 single point with band energies (18 atoms, 24 k-points, bands at 1 k-point): 3.5 min on 32 vCPUs (AMD EPYC).", "Our DFT code, r²SCAN DFPT Γ-point phonons, permittivity and Born charges with their ground state (18 atoms, 40 k-points, further k-points of its own for the field's response): 18 min on 4 vCPUs (Intel Xeon 6975P-C).", "pydefect, finite-size charge corrections, 10 runs: 2 to 3 s each on 4 vCPUs, summing to 23 s.", "Its runs, timed or not, include those on the perfect crystal, and the semilocal search for the defect's structures."]}}